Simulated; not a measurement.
{"formula": "Ba3RhAg", "space_group": "P2_1/m", "property": "Bader charges", "method": {"name": "r²SCAN, with Bader's analysis of the density", "program": "our DFT code", "known_error": "In our tests on over 100 crystals, our DFT code's and VASP's mean charges of an element differed by 0.01 e in the median, and by about 0.3 e at most, in perchlorates, where our DFT code's match a calculation with all the electrons."}, "notes": ["Sites are numbered by element in the order of the structure's list, and are given only where an element's atoms differ by 0.05 e or more.", "A Bader charge is not an oxidation state: in a salt it's usually smaller, and in an alloy it also counts how the atoms share the space.", "Our own script averages the atoms' charges, and gives any maximum of the density on a bond between two like atoms of a non-metal or metalloid to those atoms.", "Electrons between the atoms, as in an electride, count as an atom's unless the density has a maximum there."], "structure": {"cell": {"a": 9.228, "b": 4.522, "c": 9.776, "beta": 101.88}, "sites": [["Ba", "2e", 0.0659, 0.25, 0.3381], ["Ba", "2e", 0.2539, 0.25, 0.9626], ["Ba", "2e", 0.6135, 0.25, 0.3655], ["Rh", "2e", 0.1798, 0.25, 0.68], ["Ag", "2e", 0.6718, 0.25, 0.7533]], "relaxed_in": "r²SCAN", "starting_structure": "a calculated one from the Alexandria database"}, "values": {"mean_charges_e": {"Ba": 0.98, "Rh": -1.66, "Ag": -1.29}, "charges_of_unlike_sites_e": {"Ba1": 1.05, "Ba2": 0.86, "Ba3": 1.03}, "mean_basin_volumes_Å3": {"Ba": 36.7, "Rh": 39.0, "Ag": 50.7}}, "ground_state": {"method": "r²SCAN", "program": "our DFT code", "energy_above_hull_meV_per_atom": 38, "magnetic_order": "none"}, "run_times": {"this_property": ["Our DFT code, r²SCAN single point with Bader charges (10 atoms, 224 k-points): 15 s on 16 vCPUs (AMD EPYC)."]}}